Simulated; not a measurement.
{"formula": "RbBeP", "space_group": "C2/m", "property": "relaxed structure and formation energy", "method": {"name": "r²SCAN+rVV10", "program": "dft"}, "notes": ["A learned potential took the relaxation's first steps, and DFT finished it. No distortion of lower symmetry was looked for, except any that an order of spins or orbitals brings, so the crystal may be unstable against one.", "The hull is built from a list of measured and predicted phases of these elements, in the same method. Most of those were relaxed by a learned potential and then loosely by DFT, which in a few left the potential's cell as it was.", "The formation energy is relative to bcc Rb, hcp Be and black P (measured enthalpies usually start from red P or else from white P, which lies higher).", "The gap in r²SCAN+rVV10 is typically 20 to 30% too narrow, by our tests."], "caution": "Some of these results are doubtful; see the notes after them.", "structure": {"cell": {"a": 13.14, "b": 3.727, "c": 6.168, "beta": 105.83}, "sites": [["Rb", "4i", 0.0887, 0, 0.3107], ["Be", "4i", 0.2152, 0, 0.9174], ["P", "4i", 0.3567, 0, 0.1931]], "relaxed_in": "r²SCAN+rVV10", "before_relaxation": {"source": "a calculated one from the Alexandria database", "space_group": "C2/m", "cell": {"a": 13.298, "b": 3.748, "c": 6.316, "beta": 106.52}, "sites": [["Rb", "4i", 0.0903, 0, 0.3133], ["Be", "4i", 0.2149, 0, 0.9205], ["P", "4i", 0.3562, 0, 0.1927]]}}, "values": {"formation_energy_eV_per_atom": -0.59, "energy_above_hull_meV_per_atom": 0, "cohesive_energy_eV_per_atom": 3.34, "band_gap_eV": 2.27, "gap_is_direct": false, "least_direct_gap_eV": 2.41, "density_g_per_cm3": 2.87, "volume_Å3_per_atom": 24.21, "magnetic_order": "none", "dimensions_of_bonding": 3, "is_polar": false, "nearest_neighbours_Å": {"Be–P": 2.12, "Rb–Be": 3.29}, "neighbours": {"Rb": "5 Be at 3.29 to 3.86 Å, 7 P at 3.48 to 3.85 Å and 4 Rb (1 at 3.72, 2 at 3.73 and 1 at 3.91 Å)", "Be": "3 P (2 at 2.12 and 1 at 2.15 Å), 4 Be (2 at 2.20 and 2 at 3.73 Å) and 5 Rb at 3.29 to 3.86 Å", "P": "3 Be (2 at 2.12 and 1 at 2.15 Å) and 7 Rb at 3.48 to 3.85 Å"}, "lowest_mixture_of_other_formulas": [{"formula": "RbBe4P3", "space_group": "P4/mmm", "share_of_atoms": 0.533, "formation_energy_eV_per_atom": -0.474, "structure_is_by_analogy": true}, {"formula": "Rb4BeP2", "space_group": "R-3m", "share_of_atoms": 0.467, "formation_energy_eV_per_atom": -0.488, "structure_is_by_analogy": true}], "energy_above_that_mixture_meV_per_atom": -109}, "notes_on_the_results": {"notes": ["Through its 3 P, Be shares edges with 2 Be, and corners with 2 Be (Be–P–Be 123°). That count leaves out Rb.", "Another structure of this formula, one from OQMD in space group Pnma, lies 1 meV per atom below the crystal, which counts as a tie, and has nearly the same volume.", "No moments survive from a start with parallel spins.", "The band gap is indirect, from the zone-boundary point k = (1, 0, 0) to a point near k = (0.36, 0.49, 0.1). The least direct gap lies at Γ. Here k is in the reciprocal axes of the conventional cell."], "on_the_method": {"known_error": "On compounds with a large volume per atom in our tests, it missed measured formation enthalpies by 0.06 eV per atom and volumes by 1.7% on average. Its competing phases and elements may have used any of our builds. Put on one zero, their energies agreed within 0.13 meV per atom in nine of ten, but about one magnetic run in fifty ended in another state."}}, "run_times": {"relaxation_and_ground_state": ["The learned potential PET-MAD, first guess at the structure, which DFT may not use (6 atoms): 10 s on 4 vCPUs (Intel Xeon).", "r²SCAN+rVV10 single point, 2 runs (6 atoms): 9 s (72 k-points, spin-polarised) and 11 s (270 k-points) on 4 vCPUs (Intel Xeon).", "r²SCAN+rVV10 relaxation (6 atoms, 72 k-points, 5 steps): 11 s on 4 vCPUs (Intel Xeon).", "r²SCAN+rVV10 single point with band energies, 3 runs (6 atoms, 72 k-points): from 7 s (bands at 30 k-points) to 12 s (bands at 139 k-points) on 4 vCPUs (Intel Xeon), summing to 29 s.", "Together these used 4.7 vCPU-minutes."]}}